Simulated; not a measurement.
{"subject": "a clean grain boundary", "material": "Nb (bcc)", "boundary": "Σ3 (22-1)/(001)[1-10] asymmetric tilt boundary", "method": "Plane-wave PAW DFT in our DFT code, at 0 K, without vibrations or spin–orbit coupling. The cell is a periodic bicrystal of 52 atoms, with two equivalent boundaries about 14 Å apart. r²SCAN relaxed its atoms (to 0.01 eV/Å, from a shaken start in place of the program's test for saddles) and its third vector, with the other two held at r²SCAN's bulk lattice. The boundary's energy is the bicrystal's excess over the perfect crystal, on the same k-points in the plane. The work of separation is the energy to part one boundary into two faces in the same repeat, so it has no plastic work and no larger reconstruction. The faces are as the cut leaves them, and may keep part of the boundary. r²SCAN relaxed the faces on a coarser mesh, and their energy is on the bicrystal's. The values in PBEsol and RPBE are single points on r²SCAN's structures, scaled evenly to each method's own bulk volume. The bicrystal's mesh has 102 k-points, a Gaussian smearing of 0.15 eV is extrapolated to none, and the smooth cutoff's middle is 450 eV in r²SCAN, 450 eV in PBEsol and 450 eV in RPBE. The search for lower electronic states was on for these energies.", "search": "Potentials only proposed the structures. 3,019 trials, many with annealing, varied the grains' slide and the boundary's number of atoms, in repeats of up to 2 coincidence cells. Most ran on the learned potential NEP89, and the learned potential PET-MAD ranked the best. The first two searches, which were independent, ended on the same energy. r²SCAN relaxed 2 candidates, and this is the lowest that ended soundly, or the simplest within 0.003 J/m² plus 0.7% of it. The cut is the weakest that the potential found among 27 flat and wavy ones.", "lab_check": "This sort missed its lab check, of clean boundaries in metals. The median of three of our higher-energy boundaries stood for a polycrystal. The energies were measured hot, and ours are at 0 K. Works of separation are unchecked.", "our_tests": "These are of samples from all our crystals. Of 62 boundaries searched again, about three times as long and from other seeds, 4 fell by 3 to 5% in energy and no other by over 1%. In 30, grains 1.7 times as thick changed the energy by 1.3% on average (at most 6.5%), and the excess volume by 0.03 Å (10% of its mean). Relaxing 13 again, with no symmetry and the program's own tolerances and test for saddles, left 12 within 0.5%, while one grain of the other transformed. On six, VASP's r²SCAN was within 3% of our DFT code's in the work of separation, and in the energy within 4%, or 0.003 J/m² for a twin of 0.02.", "geometry": {"disorientation_deg": 60.0, "lower_grain's_directions": {"x": "[1-10]", "y": "[-1-1-4]"}, "r²SCAN_lattice_constants_A": [3.303, 3.303, 3.303], "in_series": ["the misorientation of the (111) twin, on other planes through [1-10], at 54.7° (the plane's inclination to (111))"]}, "boundary_energy_J_m2": {"r²SCAN": 0.744, "PBEsol": 0.812, "RPBE": 0.724}, "work_of_separation_J_m2": {"r²SCAN": 4.15, "PBEsol": 4.38, "RPBE": 3.58}, "agreement": "The methods agree on the sign of the boundary's energy, and span 12% of r²SCAN's value. The methods agree on the sign of the work of separation, and span 19% of r²SCAN's value.", "r²SCAN_plain_faces": {"about": "r²SCAN relaxed the perfect crystal's slab, 14 Å thick or more and in its smallest repeat, at the flat cut on this plane that the potential found weakest. Where the grains' planes differ, it's the mean of their two slabs. The work to those faces is the work of that cleaving less the boundary's energy.", "work_of_cleaving_the_perfect_crystal_J_m2": 4.9, "work_of_separation_to_those_faces_J_m2": 4.16}, "r²SCAN_form": {"about": "A bond joins atoms within 3.99 Å. An atom is disturbed if its nearest shells, of twelve or more atoms, lie, as a root mean square, over a tenth of the shortest bond from their places in either grain. A hole's radius is the distance from its middle to the nearest nucleus. Counts are for one boundary.", "excess_volume_A3_per_A2": 0.09, "repeat_in_coincidence_cells": 1, "repeat's_area_A2": 32.7, "the_boundary's_plane_is": "no mirror or glide plane", "disturbed_atoms_per_nm2": 21.4, "net_bonds_missing_per_nm2": 0.0, "bonds_cut_in_separation_per_nm2": 58.0, "shortest_distances_A": {"bicrystal": {"Nb–Nb": 2.51}, "bulk": {"Nb–Nb": 2.86}}, "roomiest_hole's_radius_A": {"bicrystal": 2.04, "bulk": 1.85}}, "r²SCAN_sites": {"about": "The 12 most disturbed of the boundary's unlike sites, and then the bulk's.", "columns": ["element", "height_over_the_boundary_A", "in_each_repeat", "bonds", "shortest_bond_A", "mean_bond_A", "voronoi_volume_A3", "bader_charge_e"], "rows": [["Nb", -0.48, 1, 12, 2.51, 2.96, 17.1, -0.25], ["Nb", 1.21, 1, 13, 2.51, 3.0, 17.2, -0.13], ["Nb", -0.7, 1, 14, 2.75, 3.05, 18.3, 0.08], ["Nb", 0.96, 1, 14, 2.75, 3.08, 19.0, 0.11], ["Nb", 0.88, 1, 16, 2.8, 3.23, 19.7, 0.08], ["Nb", -1.15, 1, 15, 2.81, 3.18, 19.6, 0.08], ["Nb", -1.9, 1, 14, 2.55, 3.11, 17.8, -0.16], ["Nb", -2.4, 1, 14, 2.85, 3.06, 18.6, 0.09], ["Nb", 2.6, 1, 14, 2.77, 3.05, 18.1, 0.06], ["Nb", 2.66, 1, 14, 2.63, 3.07, 17.8, -0.07], ["Nb", -3.01, 1, 14, 2.78, 3.06, 18.1, -0.01], ["Nb", 2.67, 1, 14, 2.76, 3.06, 18.0, -0.01], ["Nb", "bulk", null, 14, 2.86, 3.05, 18.0, 0.0]]}, "r²SCAN_other_forms": [{"repeat_in_coincidence_cells": 2, "boundary_energy_J_m2": 0.77, "excess_volume_A3_per_A2": 0.1}], "r²SCAN_structure": {"about": "The relaxed bicrystal, in Cartesian Å. One boundary lies at z = 14.40, and the other at about 1.", "cell": [[4.672, 0.0, 0.0], [-2.336, 7.008, 0.0], [0.0, -2.586, 28.808]], "atoms": ["Nb 0.00 1.96 1.27", "Nb 2.34 3.83 1.49", "Nb 0.00 5.46 1.94", "Nb 0.00 -0.17 2.69", "Nb 2.34 1.52 3.19", "Nb 0.00 3.12 3.80", "Nb 2.34 4.63 4.28", "Nb 0.00 6.21 4.84", "Nb 0.00 0.77 5.40", "Nb 2.34 2.31 5.96", "Nb 0.00 3.89 6.50", "Nb 2.34 5.46 7.04", "Nb 2.34 0.00 7.60", "Nb 0.00 1.55 8.16", "Nb 2.34 3.11 8.69", "Nb 0.00 4.70 9.24", "Nb 0.00 -0.77 9.79", "Nb 2.34 0.79 10.35", "Nb 0.00 2.37 10.91", "Nb 2.34 3.89 11.39", "Nb 0.00 5.49 12.01", "Nb 0.00 0.17 12.51", "Nb 2.34 1.55 13.25", "Nb 0.00 3.18 13.71", "Nb 2.34 5.05 13.92", "Nb 2.34 -1.24 15.28", "Nb 0.00 0.98 15.36", "Nb 2.34 3.19 15.61", "Nb 0.00 -1.25 17.00", "Nb 2.34 1.00 17.07", "Nb 0.00 3.38 17.08", "Nb 2.34 -1.28 18.68", "Nb 0.00 1.06 18.68", "Nb 2.34 3.41 18.70", "Nb 0.00 -1.25 20.33", "Nb 0.00 3.38 20.36", "Nb 2.34 1.05 20.37", "Nb 2.34 3.40 21.97", "Nb 2.34 -1.29 22.00", "Nb 0.00 1.02 22.03", "Nb 0.00 3.37 23.63", "Nb 2.34 1.04 23.64", "Nb 0.00 -1.34 23.67", "Nb 0.00 1.01 25.30", "Nb 2.34 3.36 25.32", "Nb 2.34 -1.31 25.32", "Nb 2.34 1.04 26.93", "Nb 0.00 3.42 26.94", "Nb 0.00 -1.33 27.00", "Nb 0.00 1.23 28.39", "Nb 2.34 3.45 28.64", "Nb 2.34 -1.35 28.72"]}, "run_times": ["search for the boundary's low forms, on the learned potential NEP89 (in LAMMPS) and the learned potential PET-MAD, 2 runs: 297 to 868 s each on 16 vCPUs (AMD EPYC, Intel Xeon).", "r²SCAN relaxation of the bulk, in our DFT code (1 atoms): 16 s on 16 vCPUs (AMD EPYC).", "r²SCAN relaxation of one form of the boundary, with single points of it and of the perfect crystal, in our DFT code, 2 runs (52 to 98 atoms): 248 to 272 s each on 16 vCPUs (AMD EPYC, Intel Xeon).", "r²SCAN single points of the bicrystal and the perfect crystal, in our DFT code, 2 runs (52 to 98 atoms): 1,717 to 3,709 s each on 16 vCPUs (Intel Xeon).", "search for the weakest cut, on the learned potential PET-MAD (52 atoms): 53 s on 16 vCPUs (AMD EPYC).", "r²SCAN relaxation and single point of the cleaved cell, in our DFT code, 2 runs (26 to 52 atoms): 397 to 1,589 s each on 16 vCPUs (Intel Xeon).", "PBEsol relaxation of the bulk, in our DFT code (1 atoms): 12 s on 16 vCPUs (AMD EPYC).", "PBEsol single points of the bicrystal and the perfect crystal, in our DFT code (52 atoms): 683 s on 16 vCPUs (Intel Xeon).", "PBEsol single point of the cleaved cell, in our DFT code (52 atoms): 236 s on 16 vCPUs (AMD EPYC).", "RPBE relaxation of the bulk, in our DFT code (1 atoms): 12 s on 16 vCPUs (AMD EPYC).", "RPBE single points of the bicrystal and the perfect crystal, in our DFT code (52 atoms): 518 s on 16 vCPUs (Intel Xeon).", "RPBE single point of the cleaved cell, in our DFT code (52 atoms): 958 s on 16 vCPUs (Intel Xeon).", "search for the perfect crystal's weakest flat cut, on the learned potential PET-MAD (26 atoms): 26 s on 8 vCPUs (AMD EPYC).", "r²SCAN relaxation and single point of the cleaved cell, in our DFT code (9 atoms): 124 s on 8 vCPUs (Intel Xeon)."]}